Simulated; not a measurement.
{"fragment": "Me-amd", "formula": "C4H9N2", "abbreviations": {"Me-amd": "N,N'-dimethylacetamidinate, C4H9N2"}, "face": "MnP-type RhSi(011)", "about": "Part of a network of reactions for the thermal atomic layer deposition of RhSi on itself. The slab was cut from the crystal at rev-vdW-DF2's lattice (a = 5.570, b = 3.107, c = 6.393 Å), and is 7.0 Å thick, with its lowest 50% of atoms held and Si outermost. In rev-vdW-DF2 it had the lowest surface energy of 38 endings of 9 low-index faces that aren't polar, each in its smallest cell, at chemical potentials midway between those of the film's equilibria with its two neighbouring solids. In rev-vdW-DF2's tests of this slab with Cl, CO and an adatom, a finer k-mesh than the energies' moved an energy of adsorption by up to 0.02 eV (1.2%), and more held layers by 0.05 eV (3.8%), where the percentages are of those energies' mean size. The film is taken to be this form of the crystal, though it may grow in another, or be amorphous.", "method": "Plane-wave PAW DFT. rev-vdW-DF2 made the structures and vibrations, from starts that learned potentials proposed, and r²SCAN+rVV10, optB88-vdW and RPBE are single points on those structures. optB88-vdW is close kin to rev-vdW-DF2, so their agreement shows little, and RPBE has no dispersion, so it binds large fragments too weakly. A star marks what is adsorbed. Each fragment is alone in its cell on a clean face, where a film that grows is crowded and rough. Energies are electronic, with no zero-point energy unless they say so. The slab is Rh48Si48, with its lowest 48 atoms held, in a cell of 1.58 nm² by 25 Å, with a dipole correction. Its k-mesh is 2×2 shifted for structures and 2×2 shifted for energies, which are extrapolated from a Gaussian smearing of 0.2 eV. Each energy had a search for lower electronic states. rev-vdW-DF2's also tested for a magnet, and the other methods have spin only where it found one. Free molecules and solids were relaxed in rev-vdW-DF2 too, in cells and meshes of their own, and each method has one cutoff for them and the slab. Atoms count as bonded within 1.22 times the sum of their covalent radii plus 0.1 Å, and hollows of different stacking aren't told apart. Wavenumbers are with the slab held still, so by the reduced mass the stretch of a bond to one of its atoms is too low, by up to about half where that atom is much the lighter.", "search": "The learned potential PET-MAD relaxed 112 starts, which were made by docking it at random sites. It then tried 96 changes to the lowest. Another learned potential relaxed 144 more starts. DFT relaxed 7 of the proposed structures.", "known_errors": ["Against 9 binding energies of H, O and small molecules on Ru, Rh and Ir, derived from measurements, the mean absolute error was 0.33 eV (29% of the mean size) in rev-vdW-DF2, 0.49 (43%) in r²SCAN+rVV10, 0.33 (29%) in optB88-vdW and 0.29 (25%) in RPBE. In rev-vdW-DF2, all of them were too strong. RPBE's error is mostly that of NH₃ and two alkanes, which it binds too weakly or not at all. In rev-vdW-DF2, 7 differences between them of over 0.2 eV (0.61 on average) were 25% off, and 100% had the right sign. So rev-vdW-DF2 missed our pass mark (0.2 eV and 25%, with differences under 50% off and 85% right in sign). Trends between faces are barely tested. No measured case had a halogen, a precursor or a large ligand, or was on Mo or a compound.", "A random 75 early fragments were searched again, about three times as hard and from another seed. In rev-vdW-DF2 that found a state over 0.1 eV lower (3% of a mean formation energy) in 6 of them, by at most 0.8 eV. The larger ones among them had had about 50 to 65 starts on PET-MAD, where later ones have 112."], "formation_energy_eV": {"reaction": "4 CH4(g) + 2 NH3(g) → Me-amd* + 6.5 H2(g)", "rev-vdW-DF2": 2.61, "r²SCAN+rVV10": 3.03, "optB88-vdW": 2.45, "RPBE": 4.4, "range": "1.95 eV, 62% of their mean size (0.58 eV without RPBE)", "signs": "agree"}, "in_rev-vdW-DF2": {"bonded": "N to 1 Si (×2)", "bonds_to_the_slab_Å": {"N5–Si(s)": [1.86], "N11–Si(s)": [1.86]}, "own_bonds_Å": {"C1–N5": 1.48, "N5–C6": 1.35, "C6–C7": 1.51, "C6–N11": 1.35, "N11–C12": 1.47}, "bader_charge_e": -0.84, "bader_charges_e": {"C1": 0.3, "N5": -1.36, "C6": 0.99, "C7": 0.02, "N11": -1.35, "C12": 0.31}, "work_function_eV": {"clean": 4.84, "with_it": 3.75}, "largest_move_of_a_slab_atom_Å": 0.29, "poses_and_their_eV_above_it_on_the_structures_mesh": [["N to 1 Si (×2)", 0.0], ["N to 1 Rh; N to 1 Si", 0.15], ["N to 1 Si; N to 1 Rh", 0.15], ["N to 1 Rh and 1 Si; C to 1 Rh; N to 1 Si", 0.64]], "structure_Å": "C1 0.00 0.00 2.79; H2 -0.31 0.92 3.32; H3 0.82 0.27 2.11; H4 0.39 -0.73 3.52; N5 -1.09 -0.57 1.98; C6 -2.08 -1.25 2.60; C7 -2.18 -1.12 4.10; H8 -3.23 -0.99 4.40; H9 -1.82 -2.04 4.59; H10 -1.60 -0.28 4.48; N11 -3.00 -2.03 1.99; C12 -4.04 -2.66 2.83; H13 -4.74 -1.91 3.25; H14 -3.61 -3.26 3.65; H15 -4.63 -3.33 2.19; Si(s) -0.95 -0.12 0.18; Si(s) -3.17 -2.47 0.19"}, "run_times": ["a search for a fragment's poses with the learned potential PET-MAD (111 atoms): 868 s on 16 vCPUs (AMD EPYC).", "relaxations with a learned potential, and not DFT (111 atoms): 46 s on one shared H100.", "rev-vdW-DF2 relaxation of a slab, 8 runs (96 to 111 atoms): 34 to 339 s each on 16 vCPUs (AMD EPYC).", "rev-vdW-DF2 single point on a slab, with a search for lower electronic states, 3 runs (96 to 111 atoms): 30 to 649 s each on 16 vCPUs (AMD EPYC).", "r²SCAN+rVV10 single point on a slab, with a search for lower electronic states, 2 runs (96 to 111 atoms): 138 to 154 s each on 16 vCPUs (AMD EPYC).", "optB88-vdW single point on a slab, with a search for lower electronic states, 2 runs (96 to 111 atoms): 26 to 45 s each on 16 vCPUs (AMD EPYC).", "RPBE single point on a slab, with a search for lower electronic states, 2 runs (96 to 111 atoms): 19 to 30 s each on 16 vCPUs (AMD EPYC).", "rev-vdW-DF2 force constants of an adsorbate by finite differences in the DFT code, 3 runs (111 atoms): 589 to 1,546 s each on 16 vCPUs (AMD EPYC, Intel Xeon)."]}